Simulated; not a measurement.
{"formula": "Rh2IrAu", "space_group": "P4/mmm", "property": "Mössbauer parameters", "of": {"nucleus": "193Ir"}, "method": {"name": "r²SCAN", "program": "dft", "known_error": "These runs use's own PAW data, which differ from the ground state's."}, "notes": ["Spin–orbit coupling is left out, which can move the gradients at and beside Ir and Au. In our tests it moved some heavy elements' by next to nothing, and Bi's in Bi₂Se₃ by over half."], "structure": {"cell": {"a": 2.747, "c": 7.828}, "sites": [["Rh", "2g", 0, 0, 0.2319], ["Ir", "1c", 0.5, 0.5, 0], ["Au", "1d", 0.5, 0.5, 0.5]], "relaxed_in": "r²SCAN", "starting_structure": "a calculated one from the Alexandria database"}, "values": {"sites": {"Ir": {"isomer_shift_mm_per_s": 0.59, "quadrupole_splitting_mm_per_s": -0.93, "Vzz_1e21_V_per_m2": -6.0, "asymmetry": 0, "Vzz_axis": "along c"}}}, "ground_state": {"method": "r²SCAN", "program": "dft", "energy_above_hull_meV_per_atom": 72, "magnetic_order": "none"}, "notes_on_the_results": {"notes": ["The parameters are for atoms at rest. Velocities are for the γ ray of 73 keV. The splitting has the sign of eQVzz, for the ground level's tabulated quadrupole moment Q of +751 mb (Stone, IAEA, INDC(NDS)-0833, 2021).", "By Löwdin's projections in the DFT code, Ir's d orbitals hold 7.78 electrons, and dxy + dx²−y² − (dxz + dyz)/2 − dz² is −0.07, with z along the axis of Vzz. These counts move charge from anions to cations, so they compare only between sites with like neighbours, and to about 0.03 electron. A positive imbalance makes Vzz more positive, but uneven p orbitals, which aren't counted, often outweigh it.", "The isomer shift is against Ir metal, from the density at the nucleus by a straight line that is fitted to the measured shifts of 7 sites. So few sites make the known error itself unsure, and five of them are complex ions, which we calculated in salts of our own choice."]}, "run_times": {"this_property": ["r²SCAN single point with electric field gradients (4 atoms, 16,820 k-points): 1.8 min on 4 vCPUs (Intel Xeon).", "r²SCAN single point with electric field gradients on a coarser k-mesh as a check (4 atoms, 6,776 k-points): 26 s on 4 vCPUs (Intel Xeon).", "r²SCAN single point (4 atoms, 3,468 k-points): 31 s on 4 vCPUs (Intel Xeon).", "Together these used 11 vCPU-minutes."]}}